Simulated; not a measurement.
{"formula": "Ca2Pd4InGe3", "space_group": "P-4m2", "property": "optical response and colour of a metal", "method": {"name": "r²SCAN", "program": "dft", "known_error": "In our tests on 21 metals, its reflectance near 633 nm missed the measured one by 4 percentage points in the median, but by 19 to 28 in copper, TiN and AuAl₂, and in an earlier test by 38 in VN."}, "notes": ["The spectrum is that of independent particles, without local fields or spin–orbit coupling. The free electrons' damping isn't calculated, but taken as 0.1 eV. The transitions between bands are smeared by 0.1 eV, and their lifetimes, which would smooth peaks and dips, are left out.", "A reflectance is a flat surface's at normal incidence, and the colour is that of its mirror reflection in daylight. They and ε are means over polarisations. The film is free-standing and has that mean ε, and the sunlight is AM1.5G. The sphere is far smaller than the wavelength, and a value for a range is a mean over photon energy.", "The lowest plasmon is taken as the first energy at which ε₁ rises through zero with an ε₂ under 2, or under 5 if that zero is sharp. The strongest peak of energy loss can lie far higher. Over 8 eV ε₁ often grazes zero, so the plasmon can be many eV wide, and another zero could have counted. Its energy hasn't been tested against measurement."], "structure": {"cell": {"a": 4.273, "c": 10.667}, "sites": [["Ca", "2g", 0, 0.5, 0.2415], ["Pd", "1a", 0, 0, 0], ["Pd", "1b", 0.5, 0.5, 0], ["Pd", "2g", 0, 0.5, 0.6484], ["In", "1c", 0.5, 0.5, 0.5], ["Ge", "1d", 0, 0, 0.5], ["Ge", "2g", 0, 0.5, 0.8768]], "relaxed_in": "r²SCAN", "starting_structure": "a calculated one from the Alexandria database"}, "values": {"unscreened_plasma_energy_of_free_electrons_eV": 4.88, "least_unscreened_plasma_energy_over_polarisations_eV": 3.48, "polarisation_of_plasmon_and_onset": "across c", "lowest_plasmon_eV": 12.76, "interband_onset_eV": null, "reflectance_percent": {"450 nm": 52, "550 nm": 70, "633 nm": 71, "650 nm": 70}, "permittivity_at_633_nm": {"ε1": -13, "ε2": 13}, "interband_ε2": {"0.5 eV": 93, "0.75 eV": 60, "1 eV": 28, "1.25 eV": 22, "1.5 eV": 18, "2 eV": 12, "3 eV": 4.5, "5 eV": 6.4}, "plasmonic_quality_−ε1/ε2_at_633_nm": 0.99, "colour_CIELAB": {"L*": 86, "a*": -5, "b*": 16, "C*": 16}, "sunlight_absorbed_by_an_opaque_piece_percent": 31, "daylight_through_a_10_nm_film_percent": 40, "width_of_hyperbolic_range_eV": 0.0, "absorption_of_a_small_sphere_in_water_um2_per_um3": {"400 to 700 nm": 35, "700 to 1350 nm": 4.9}, "mean_interband_ε2_from_800_to_2500_nm": 41}, "ground_state": {"method": "r²SCAN", "program": "dft", "energy_above_hull_meV_per_atom": 39, "magnetic_order": "none"}, "notes_on_the_results": {"notes": ["The free electrons' plasma energy is 4.88 eV (5.4 across c and 3.5 along c). The plasmon is given for light polarised across c, where the crystal conducts best. That polarisation's ε₁ first rises through zero at 3.29 eV, but with an ε₂ of 5.8 that is too damped to count as a plasmon. The lowest zero that is sharp, or has little loss, is the plasmon at 12.76 eV. By axis, the lowest plasmons are: none under 8 eV (a zero at 3.29 eV is too damped) across c and 3.06 eV (a zero at 0.34 eV is too damped) along c.", "Up to 8 eV, the mean ε₂ of the transitions between bands has a local peak of 6.7 at 4.8 eV. For light polarised across c, the ε₂ of the transitions between bands is already over 1 at 0.3 eV, the lowest energy that is looked at, so no onset is given. A clear window, in which it stays under 1 just above the plasmon, is looked for only where the plasmon lies under 5 eV.", "At 633 nm, depending on the polarisation, it reflects 69% across c and 75% along c, a contrast of 6 points.", "Between 0.5 and 5 eV, a small sphere of it in water absorbs with its most prominent peak at 2.84 eV, where its cross-section for each volume is 72 μm² per μm³ and ε is −3.1 + 3.0i for the polarisation that absorbs most. The sphere's plasmon needs ε₁ near −3.5 and a small ε₂.", "From 4.66 eV to 5.35 eV, ε₁ is negative for one polarisation and positive for another, and that is the widest of several such stretches. But to count as hyperbolic it has to be larger in size than ε₂ in both, and no such range is 0.05 eV wide. Within that stretch it comes nearest at 4.94 eV, where ε is 0.31 + 6.2i across c and −0.35 + 7.0i along c."]}, "run_times": {"this_property": ["r²SCAN single point with independent-particle optics (10 atoms, 294 k-points, 147-point k-mesh for the optics, 165 bands, k·p interpolation between the k-points): 2.3 min on 4 vCPUs (AMD EPYC)."]}}